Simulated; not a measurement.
{"formula": "Sc2Ti4O9", "space_group": "Cc", "property": "effective masses", "method": {"name": "r²SCAN+U without spin–orbit coupling or phonons, as the bare bands' conductivity masses, averaged over each edge's carriers at 300 K", "program": "The DFT code and BoltzTraP2 26.3.1"}, "notes": ["A carrier's mass is the harmonic mean over directions.", "The distance to the next band is the least at one k-point, among the states within 0.1 eV of the edge.", "The moments are held in their order, which a real crystal may have lost at 300 K. Another order, even of nearly the same energy, can halve or double a heavy mass.", "Values are capped at 50 mₑ. A heavier mass is only rough, and the interpolation's noise can make it far too light.", "These masses can depend strongly on the U, and with the same U two codes differed by a quarter in one of our tests. Real carriers in such a crystal may hop as small polarons, which are left out.", "The remaining notes are on the crystal's structure and ground state.", "r²SCAN+U can choose the wrong magnetic order, or give one to a crystal that really has none.", "A U can give moments to a compound with one d electron that really has none, as it does the metal SrVO₃, and VO₂, whose ions really pair.", "With a U, an order of the d orbitals can distort a crystal far more than it really does."], "caution": "Some of these results are doubtful; see the notes after them.", "structure": {"cell": {"a": 9.053, "b": 5.235, "c": 14.09, "beta": 90.23}, "sites": [["Sc", "4a", 0, 0.0077, 0], ["Sc", "4a", 0.004, 0.0194, 0.2896], ["Ti", "4a", 0.174, 0.4944, 0.4586], ["Ti", "4a", 0.1755, 0.4867, 0.6618], ["Ti", "4a", 0.3366, 0.0157, 0.1276], ["Ti", "4a", 0.3434, 0.0079, 0.3306], ["O", "4a", 0.0013, 0.304, 0.8917], ["O", "4a", 0.0155, 0.3446, 0.5668], ["O", "4a", 0.1548, 0.1617, 0.3977], ["O", "4a", 0.1707, 0.2142, 0.0583], ["O", "4a", 0.1935, 0.1302, 0.7285], ["O", "4a", 0.3191, 0.3338, 0.5618], ["O", "4a", 0.3305, 0.3233, 0.2274], ["O", "4a", 0.3513, 0.342, 0.8951], ["O", "4a", 0.49, 0.1353, 0.7264]], "relaxed_in": "r²SCAN+U (U = 1.4 eV on Ti)", "starting_structure": "a calculated one from the Alexandria database"}, "values": {"electron_mass_mₑ": 6.2, "electron_masses_by_direction_mₑ": {"at 5° from a": 4.2, "along b": 5.6, "at 5° from the normal to the ab plane": 14}, "electron_density_of_states_mass_mₑ": 6.9, "effective_density_of_conduction_states_at_300_K_per_cm3": 4.6e+20, "distance_to_the_next_conduction_band_of_its_spin_eV": 0.0, "hole_mass_mₑ": 13, "hole_masses_by_direction_mₑ": {"along b": 5.4, "at 3° from [10−1]": 22, "at 28° from [101]": "over 50"}, "hole_density_of_states_mass_mₑ": 9.2, "effective_density_of_valence_states_at_300_K_per_cm3": 7e+20, "distance_to_the_next_valence_band_of_its_spin_eV": 0.0}, "ground_state": {"method": "r²SCAN+U", "program": "dft", "energy_above_hull_meV_per_atom": 24, "magnetic_order": "antiferromagnetic"}, "notes_on_the_results": {"notes": ["Holes: 5.37 mₑ along b, 22.0 at 3° from [10−1] and 120 at 28° from [101], with a harmonic mean of 12.5. Their density-of-states mass, with all bands and valleys, is 9.17 mₑ. At the edge's own wavevector, the next band of its spin lies 0.05 eV lower. Among the states within 0.1 eV of the edge, that vertical distance falls to zero.", "The gap of these bands, 1.22 eV, is well under HSE06's, 2.11, but HSE06 can overstate the gaps of such compounds, so either may be the nearer.", "The magnetic cell is twice as large as the crystal's primitive cell. That folds the bands, so the next band can be the same one, brought from another wavevector.", "The remaining notes are on the crystal's structure and ground state.", "The crystal's relaxation began in space group P-3c1 with 30 atoms in the primitive cell, and didn't keep that symmetry."], "on_the_method": {"known_error": "We have no test on magnets or on bands as narrow as its electrons' and holes', whose masses depend strongly on the functional and the U, and whose real carriers often hop as small polarons."}}, "run_times": {"this_property": ["r²SCAN+U single point with band energies, 6 runs (60 atoms, 60 k-points, spin-polarised): from 56 s (bands at 1 k-point) to 14 min (bands at 320 k-points) on 16 vCPUs (AMD EPYC), summing to 38 min.", "BoltzTraP2, band interpolation and Boltzmann transport (60 atoms, 34 bands, 261 irreducible k-points): 7 s on 4 vCPUs (Intel Xeon).", "Together these used 10 vCPU-hours."]}}